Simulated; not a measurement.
{"formula": "Pd4AuS", "space_group": "C2/c", "property": "Bader charges", "method": {"name": "r²SCAN, with Bader's analysis of the density", "program": "our DFT code", "known_error": "In our tests on over 100 crystals, our DFT code's and VASP's mean charges of an element differed by 0.01 e in the median, and by about 0.3 e at most, in perchlorates, where our DFT code's match a calculation with all the electrons."}, "notes": ["Sites are numbered by element in the order of the structure's list, and are given only where an element's atoms differ by 0.05 e or more.", "A Bader charge is not an oxidation state: in a salt it's usually smaller, and in an alloy it also counts how the atoms share the space.", "Our own script averages the atoms' charges, and gives any maximum of the density on a bond between two like atoms of a non-metal or metalloid to those atoms.", "Electrons between the atoms, as in an electride, count as an atom's unless the density has a maximum there.", "The values leave out spin–orbit coupling."], "structure": {"cell": {"a": 13.448, "b": 5.283, "c": 5.51, "beta": 101.48}, "sites": [["Pd", "8f", 0.0884, 0.086, 0.9376], ["Pd", "8f", 0.1762, 0.3826, 0.6047], ["Au", "4e", 0, 0.401, 0.25], ["S", "4c", 0.25, 0.25, 0]], "relaxed_in": "r²SCAN", "starting_structure": "a calculated one from the Alexandria database"}, "values": {"mean_charges_e": {"Pd": 0.11, "Au": -0.18, "S": -0.28}, "charges_of_unlike_sites_e": {"Pd1": 0.06, "Pd2": 0.17}, "mean_basin_volumes_Å3": {"Pd": 15.9, "Au": 18.7, "S": 13.5}}, "ground_state": {"method": "r²SCAN", "program": "our DFT code", "energy_above_hull_meV_per_atom": 81, "magnetic_order": "none"}, "run_times": {"this_property": ["Our DFT code, r²SCAN single point with Bader charges (12 atoms, 480 k-points): 31 s on 16 vCPUs (Intel Xeon)."]}}